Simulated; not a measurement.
{"formula": "CrAlP", "space_group": "I4mm", "property": "electric field gradients and quadrupole couplings", "method": {"name": "r²SCAN", "program": "dft", "known_error": "In our tests on 74 crystals, 83 quadrupole couplings of various elements lay typically 10% from the measured ones, and within 25% four times in five, though small ones can be far off."}, "notes": ["The gradients are for atoms at rest. Vzz is the tensor's principal value of largest size. A coupling is the size of eQVzz/h, for the isotope's tabulated quadrupole moment Q (Stone, IAEA, INDC(NDS)-0833, 2021).", "The remaining notes are on the crystal's structure and ground state.", "r²SCAN puts the magnetic metals Cr, Fe and Co too low in energy beside many of their compounds, so one that has been made can seem unstable, most of all where that element is among its competing phases."], "caution": "The crystal's structure or ground state is in some doubt; see the notes after the results.", "structure": {"cell": {"a": 3.032, "c": 7.942}, "sites": [["Cr", "2a", 0, 0, 0], ["Al", "2a", 0, 0, 0.3156], ["P", "2a", 0, 0, 0.6308]], "relaxed_in": "r²SCAN", "starting_structure": "a calculated one from the Alexandria database"}, "values": {"sites": {"Cr": {"Vzz_1e21_V_per_m2": -1.82, "asymmetry": 0.0, "isotope": "53Cr", "quadrupole_coupling_size_MHz": 6.59, "highest_NQR_line_MHz": 3.29}, "Al": {"Vzz_1e21_V_per_m2": -2.18, "asymmetry": 0.0, "Vzz_axis": "along c (along its bonds to Cr and P)", "isotope": "27Al", "quadrupole_coupling_size_MHz": 7.74, "highest_NQR_line_MHz": 2.32}, "P": {"Vzz_1e21_V_per_m2": 3.61, "asymmetry": 0.0}}}, "ground_state": {"method": "r²SCAN", "program": "dft", "energy_above_hull_meV_per_atom": 208, "magnetic_order": "none"}, "notes_on_the_results": {"notes": ["By Löwdin's projections, Al's p orbital along the axis of Vzz holds 0.77 electrons, and the two across it 0.69 each on average. These counts move charge from anions to cations, so they compare only between sites with like neighbours, and to about 0.03 electron. In our tests an imbalance of under 0.2 electron followed the gradient poorly.", "The remaining notes are on the crystal's structure and ground state.", "In r²SCAN, a gap as narrow as this crystal's is often half the real one, or less."]}, "run_times": {"this_property": ["r²SCAN single point with electric field gradients (3 atoms, 972 k-points): 5 s on 4 vCPUs (AMD EPYC).", "r²SCAN single point (3 atoms, 972 k-points): 5 s on 4 vCPUs (AMD EPYC).", "Together these used 40 vCPU-seconds."]}}